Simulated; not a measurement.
{"formula": "Pt2Ag2Au3", "space_group": "C2/m", "property": "plasma frequency and Fermi velocity", "method": {"name": "r²SCAN", "program": "The DFT code and BoltzTraP2 26.3.1", "known_error": "In our tests on 28 metals, its plasma frequencies missed the measured ones by 13% in the median and were mostly too high, most of all in the magnets Fe and FeSn, at 1.7 and 2.6 times the measured."}, "notes": ["BoltzTraP2 interpolated the bands from 11089 irreducible k-points. The sums over the Fermi surface are at 300 K, without spin–orbit coupling. The plasma frequency is Drude's, unscreened. All electrons are taken to have one mean free path λ, which isn't calculated. Correlations that make electrons heavier are left out."], "values": {"plasma_frequency_eV": 5.42, "rms_fermi_velocity_1e5_m_per_s": 7.32, "resistivity_times_mean_free_path_1e-16_ohm_m2": 13.1, "lowest_plasma_frequency_eV": 5.12, "highest_plasma_frequency_eV": 5.65, "resistivity_times_mean_free_path_along_best_axis_1e-16_ohm_m2": 11.9, "resistivity_times_mean_free_path_along_worst_axis_1e-16_ohm_m2": 14.3}, "structure": {"cell": {"a": 9.019, "b": 4.114, "c": 6.371, "beta": 98.39}, "sites": [["Pt", "4i", 0.1417, 0, 0.4276], ["Ag", "4i", 0.4265, 0, 0.2901], ["Au", "2a", 0, 0, 0], ["Au", "4i", 0.2862, 0, 0.8497]], "relaxed_in": "r²SCAN", "starting_structure": "a calculated one from the Alexandria database"}, "ground_state": {"method": "r²SCAN", "program": "dft", "energy_above_hull_meV_per_atom": 46, "magnetic_order": "none"}, "notes_on_the_results": {"notes": ["The plasma frequency is 5.65 eV at 18° from a, 5.49 along b and 5.12 at 18° from the normal to the ab plane, with a root mean square of 5.42. On their own k-mesh, these sums have 0.35 states per eV and atom at the Fermi level.", "The resistivity times λ is 11.9 × 10⁻¹⁶ Ω m² at 19° from a, 13.2 along b and 14.3 at 19° from the normal to the ab plane, with a harmonic mean of 13.1."]}, "run_times": {"this_property": ["r²SCAN single point with band energies, 18 runs (7 atoms, 400 k-points): from 6 s (bands at 199 k-points) to 42 s (bands at 1,386 k-points) on 16 vCPUs, summing to 5.0 min.", "BoltzTraP2, band interpolation and Boltzmann transport, 3 runs (7 atoms, 4 bands): from 10 s (199 irreducible k-points) to 18 s (1,411 irreducible k-points) on 4 vCPUs (AMD EPYC), summing to 39 s.", "BoltzTraP2, band interpolation and Boltzmann transport, 2 runs (7 atoms, 4 bands): 35 s (3,784 irreducible k-points) and 6.9 min (11,089 irreducible k-points) on 32 vCPUs (AMD EPYC).", "Together these used 5.3 vCPU-hours."]}}